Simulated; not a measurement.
{"formula": "Ba8SrIn4N", "space_group": "I4/m", "property": "orbital make-up of the electronic states", "method": {"name": "r²SCAN, with Löwdin's projections of the states", "program": "our DFT code", "known_error": "In our tests on 61 crystals, our DFT code and VASP agreed within 0.05 eV on a centre and 1 point on a share nine times in ten, but another choice of orbitals often changes a share by 10 to 60% of itself, and typically moves a centre by 0.1 eV, or by 0.3 for an early metal's d and 0.7 for a metal's p."}, "notes": ["Our DFT code projects the states on free atoms' orbitals, made orthogonal by Löwdin's method, and our own script averages over energy, so counts and shares are approximate."], "caution": "The crystal's structure or ground state is in some doubt; see the notes after the results.", "values": {"filled_shells": null, "shares_at_the_fermi_level_percent": null}, "structure": {"cell": {"a": 14.073, "c": 5.848}, "sites": [["Ba", "8h", 0.1132, 0.3592, 0], ["Ba", "8h", 0.3323, 0.5868, 0], ["Sr", "2a", 0, 0, 0], ["In", "8h", 0.1098, 0.7634, 0], ["N", "2b", 0, 0, 0.5]], "relaxed_in": "r²SCAN", "starting_structure": "a calculated one, made by putting other elements into a structure from the Materials Project or the Crystallography Open Database and relaxing it with the learned potential PET-OMat"}, "ground_state": {"method": "r²SCAN", "program": "our DFT code", "energy_above_hull_meV_per_atom": 24, "magnetic_order": "antiferromagnetic"}, "notes_on_the_results": {"notes": ["A run for this analysis departs from the ground state's: a moment differs by 0.25 μB. So one of the two isn't converged, or they are in different states. For that reason its figures, which follow, don't count as the crystal's values. Filled states per atom, of the shells that this analysis covers, with their centre, and in brackets their mean energies around the 10% and the 90% mark: Ba 5p, 6.0 electrons at −14.15 eV (−14.60 to −13.52); In 5s, 1.7 electrons at −4.88 eV (−5.21 to −4.13); In 5p, 3.1 electrons at −0.65 eV (−1.42 to −0.12); N 2p, 4.7 electrons at −1.72 eV (−2.29 to −0.99). Energies are from the Fermi level, and states are counted down to −12 eV, or −17 for Ba 5p and In 5s. A shell may have gaps between its marks, and a little weight in a distant band can pull either one far out.", "A run for this analysis departs from the ground state's: a moment differs by 0.25 μB. So one of the two isn't converged, or they are in different states. For that reason its figures, which follow, don't count as the crystal's values. States at the Fermi level, per eV and per atom of each element: Ba 5d 0.455, Sr 4d 0.397, In 5s 0.019, In 5p 1.090 and N 2p 0.123. So the states there are 39% Ba 5d, 4% Sr 4d, 1% In 5s, 47% In 5p, 1% N 2p and 8% in other orbitals. The d shells of Ba and Sr are wide enough to take in part of their neighbours' states, so their shares can be too high. All the states, of both spins, per eV and atom: 0.665 at the Fermi level. Below it they average 1.040 over 0.3 eV and 0.880 over 1.5 eV, and above it 0.949 and 0.735. Averaged over about 0.1 eV, the curve that gives those means has 1.129 at its own Fermi level, so the figures at the Fermi level depend much on how the states are smeared and sampled. Within 1.5 eV of the Fermi level, and averaged over about 0.1 eV, that density is highest (1.13) at the Fermi level, and stays above half of that from −1.28 to +0.38 eV. It is lowest (0.38) at +0.50 eV.", "The remaining notes are on the crystal's structure and ground state.", "Only some starts reach its moments, and DFT often gives such a metal moments that the real one lacks, so this one's may not be real."]}, "run_times": {"this_property": ["Our DFT code, r²SCAN single point with density of states, 8 runs (14 atoms, 12×12×12 k-mesh for the density of states, spin-polarised): from 13 min (7×7×7 k-mesh) to 2.1 h (10×10×10 k-mesh) on 16 vCPUs (AMD EPYC), summing to 7.3 h.", "Of these, the runs added for the analysis of the shells (methods run: r²SCAN) used 55 vCPU-hours.", "Of these, the runs added for the analysis of the Fermi level (methods run: r²SCAN) used 61 vCPU-hours.", "A calculation may also rest on runs that weren't added for it."]}}